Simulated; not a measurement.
{"formula": "Ba2NiPd", "space_group": "R3m", "property": "orbital make-up of the electronic states", "method": {"name": "r²SCAN+rVV10, with Löwdin's projections of the states", "program": "our DFT code", "known_error": "In our tests on 61 crystals, our DFT code and VASP agreed within 0.05 eV on a centre and 1 point on a share nine times in ten, but another choice of orbitals often changes a share by 10 to 60% of itself, and typically moves a centre by 0.1 eV, or by 0.3 for an early metal's d and 0.7 for a metal's p."}, "notes": ["Our DFT code projects the states on free atoms' orbitals, made orthogonal by Löwdin's method, and our own script averages over energy, so counts and shares are approximate.", "A shell's centre is the mean energy of the middle 80% of its filled states, over all its element's atoms, and its marks are the means around their 10% and 90% points. Its count includes its share of the bonds, so a formally empty shell has one too.", "Energies are from the Fermi level, and states are counted down to −12 eV, or −17 for Ba 5p. A shell may have gaps between its marks, so its centre is a mean and needn't be a level. Weight in a distant band can pull a mark far out, and the centre too.", "Densities of states are of both spins, and are converged to about 5%, except beside narrow peaks and in dips. Those at the Fermi level are averaged over about 0.1 eV, so beside a steep edge they take in its tail.", "The rest of the states lies in shells that aren't named, such as most elements' outer s, or in no orbital, as between the atoms. Most metals' empty p shells aren't projected on, so their neighbours' counts and shares take in part of that weight.", "The empty d shell of Ba is projected on for the shares, and not for the counts.", "The d shell of Ba is wide enough to take in part of the neighbours' states, so its weight at the Fermi level can be too high.", "These states are calculated without spin–orbit coupling, which would split Ba 5p."], "caution": "The crystal's structure or ground state is in some doubt; see the notes after the results.", "structure": {"cell": {"a": 4.368, "c": 25.119}, "sites": [["Ba", "3a", 0, 0, 0], ["Ba", "3a", 0, 0, 0.1633], ["Ni", "3a", 0, 0, 0.4148], ["Pd", "3a", 0, 0, 0.7485]], "relaxed_in": "r²SCAN+rVV10", "starting_structure": "a calculated one from the Alexandria database"}, "values": {"filled_shells": {"Ba 5p": {"electrons_per_atom": 6.0, "centre_eV": -14.07, "lower_mark_eV": -14.3, "upper_mark_eV": -13.9}, "Ni 3d": {"electrons_per_atom": 9.1, "centre_eV": -1.32, "lower_mark_eV": -2.8, "upper_mark_eV": -0.7}, "Pd 4d": {"electrons_per_atom": 9.5, "centre_eV": -3.23, "lower_mark_eV": -3.9, "upper_mark_eV": -1.9}}, "states_at_the_fermi_level_per_eV_per_atom": 0.56, "mean_states_per_eV_per_atom_in_ranges_from_the_fermi_level": {"−1.5 to 0 eV": 1.59, "−0.3 to 0 eV": 0.66, "0 to 0.3 eV": 0.79, "0 to 1.5 eV": 0.89}, "shares_at_the_fermi_level_percent": {"Ba 5d": 37, "Ni 3d": 32, "Pd 4d": 12, "the rest": 19}, "states_at_the_fermi_level_per_eV_per_atom_of_its_element": {"Ba 5d": 0.41, "Ni 3d": 0.72, "Pd 4d": 0.26}}, "ground_state": {"method": "r²SCAN+rVV10", "program": "our DFT code", "energy_above_hull_meV_per_atom": 86, "magnetic_order": "ferromagnetic", "kind_of_order_is_decided_in_this_method": false}, "notes_on_the_results": {"notes": ["Within 1.5 eV of the Fermi level the density of states, per eV and atom and averaged over about 0.1 eV, is highest (2.93) at −1.05 eV. It stays above half of that from −1.68 to −0.78 eV, which reaches beyond those 1.5 eV. Within 1.5 eV of the Fermi level it is lowest (0.53) at +0.05 eV.", "The remaining notes are on the crystal's structure and ground state.", "The crystal's relaxation began in space group Cm with 4 atoms in the primitive cell, and ended within 0.03 Å of the higher symmetry of space group R3m.", "The magnetic order is undecided, since the lowest states are too close to rank with confidence. DFT often gives a metal weak moments that the real one lacks, so this one's may not be real."]}, "run_times": {"this_property": ["Our DFT code, r²SCAN+rVV10 single point with density of states, 2 runs (4 atoms, 500 k-points, 2,592-point k-mesh for the density of states, spin-polarised): 2.0 to 3.2 min each on 16 vCPUs (Intel Xeon).", "Of these, the runs added for the analysis of the shells (methods run: r²SCAN+rVV10) used 32 vCPU-minutes.", "Of these, the runs added for the analysis of the Fermi level (methods run: r²SCAN+rVV10) used 51 vCPU-minutes.", "A calculation may also rest on runs that weren't added for it."]}}